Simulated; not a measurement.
{"formula": "Ta4AlC3", "space_group": "P6_3/mmc", "property": "the optical frequencies, with the atoms that move in each", "method": {"name": "lattice dynamics at Γ, starting from the crystal as relaxed in LDA", "program": "our DFT code", "run_in": "LDA", "as_run": ["Our DFT code calculated the vibrations at Γ by perturbation theory in LDA, for the relaxed crystal."], "in_general": "The harmonic frequencies at the zone centre of the primitive cell are calculated in the ground state's own method and magnetic order, for a metal or an insulator. They leave out the longitudinal shift, anharmonicity and the rest of the zone, so they can't show that a crystal is stable. Against 15 or more crystals' measurements, r²SCAN's and HSE06's highest frequency was typically 2 or 3% off, more if soft. Our DFT code gives the force constants, or VASP the forces on displaced atoms, from which our own scripts take them. The scripts impose the crystal's symmetry and the acoustic sum rule, and find the modes.", "caveats": ["Two forms have this group. This is β, with some Ta in trigonal prisms of C, and α is calculated apart."]}, "notes": ["Our DFT code calculated the vibrations at Γ by perturbation theory in LDA, for the relaxed crystal."], "values": {"lowest_optical_vibration_at_Γ_in_cm⁻¹": 42, "highest_vibration_at_Γ_without_the_longitudinal_shift_in_cm⁻¹": 738}, "structure": {"cell": {"a": 3.058, "c": 24.315}, "sites": [["Ta", "4f", "1/3", "2/3", 0.0547], ["Ta", "4f", "1/3", "2/3", 0.6592], ["Al", "2c", "1/3", "2/3", 0.25], ["C", "2a", 0, 0, 0], ["C", "4e", 0, 0, 0.1102]], "relaxed_in": "LDA", "starting_structure": "a calculated one from the Materials Project"}, "notes_on_the_results": {"notes": ["Optical vibrations at Γ in cm⁻¹, each with the element that has the largest share of its kinetic energy: 42 (×2, 95% Ta), 50 (×2, 92% Ta), 63 (95% Ta), 74 (×2, 97% Ta), 98 (92% Ta), 103 (×2, 95% Ta), 111 (×2, 99% Ta), 130 (98% Ta), 135 (×2, 97% Ta), 138 (×2, 100% Ta), 168 (96% Ta), 184 (99% Ta), 185 (×2, 93% Al), 186 (×2, 92% Al), 209 (99% Ta), 213 (100% Ta), 348 (93% Al), 350 (93% Al), 582 (95% C), 584 (×2, 96% C), 585 (×2, 96% C), 587 (95% C), 650 (×2, 98% C), 650 (×2, 98% C), 662 (×2, 97% C), 663 (×2, 97% C), 674 (98% C), 675 (98% C), 737 (99% C), 738 (99% C).", "Each element's frequency in cm⁻¹, if one of its atoms moved in every primitive cell, all in step, with the other atoms held, as a root mean square over sites and directions: Ta 151, Al 245 and C 636. That leaves out the forces between an atom and its own copies, the nearest 3.1 Å away, so an atom that moved alone could be far faster. The root mean square of all the frequencies at Γ, with the three acoustic ones as zero, is 413 cm⁻¹."]}, "run_times": {"this_calculation": ["Our DFT code, LDA DFPT Γ-point phonons with their ground state (16 atoms, 512 k-points): 84 s on 16 vCPUs (AMD EPYC)."]}}